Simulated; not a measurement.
{"formula": "Na2Er2HfS6", "space_group": "C2/m", "property": "relaxed structure and formation energy", "method": {"name": "r²SCAN", "program": "our DFT code", "known_error": "On compounds of trivalent lanthanides with 4f in the core in our tests, it missed measured volumes by 1.5% and five formation enthalpies by 0.1 eV per atom on average. Its competing phases and elements may have used any of our builds. Put on one zero, their energies agreed within 0.13 meV per atom in nine of ten, but about one magnetic run in fifty ended in another state."}, "notes": ["A learned potential took the relaxation's first steps, and DFT finished it. No distortion of lower symmetry was looked for, except any that an order of spins or orbitals brings, so the crystal may be unstable against one.", "The values with spin–orbit coupling rest on a further run, with no atom moved. All the others leave it out.", "The hull is built from a list of measured and predicted phases of these elements, in the same method. Most of those were relaxed by a learned potential and then loosely by DFT, which in a few left the potential's cell as it was.", "A label such as S1 counts that element's sites, in the structure's order.", "The formation energy is relative to bcc Na, hcp Er (taken without spin, though weak 5d moments would lower that metal by about 20 meV per atom in r²SCAN with 4f frozen), hcp Hf and orthorhombic S₈.", "Our list of phases has no other structure of this formula, so none was compared.", "Er is calculated as trivalent, with its 4f electrons held in the core, so their moment and levels are left out. Its PAW file is pslibrary's, regenerated with an added f projector that was set by agreement with VASP.", "Holding 4f in the core leaves false steps in formation energy from one lanthanide to the next. The energy above the hull mostly cancels these steps. A frozen 4f shell overstates the lanthanides' contraction. In our r²SCAN tests against measured cells, insulators' volumes were typically 2% too large with Pr or Nd and 1 to 2% too small with Dy to Tm, against 0.5% too large with Y, La or Lu.", "The gap in r²SCAN is usually too narrow, but the 4f levels that are left out, above all Pr's and Tb's, can really lie inside a wide gap, and make the real one narrower still.", "Its values with spin–orbit coupling are our DFT code's without it, plus the changes that VASP finds in r²SCAN, since our DFT code can't add it with our PAW files that hold 4f electrons in the core."], "values": {"formation_energy_eV_per_atom": -2.051, "energy_above_hull_meV_per_atom": 7, "band_gap_eV": 2.35, "gap_is_direct": false, "least_direct_gap_eV": 2.71, "density_g_per_cm3": 4.87, "volume_Å3_per_atom": 23.31, "magnetic_order_without_4f_moments": "none", "formation_energy_with_spin_orbit_eV_per_atom": -2.044, "band_gap_with_spin_orbit_eV": 2.29, "least_direct_gap_with_spin_orbit_eV": 2.69, "dimensions_of_bonding": 3, "is_polar": false, "nearest_neighbours_Å": {"Hf–S": 2.56, "Er–S": 2.69, "Na–S": 2.88}, "neighbours": {"Na": "6 S (4 at 2.88 and 2 at 2.96 Å) [NaS₆ octahedron, angles 79 to 98°]", "Er": "6 S (2 at 2.69, 2 at 2.70 and 2 at 2.71 Å) [ErS₆ octahedron, angles 83 to 95°]", "Hf": "6 S (2 at 2.56 and 4 at 2.58 Å) [HfS₆ octahedron]", "S1": "1 Hf at 2.56 Å, 2 Er at 2.70 Å and 2 Na at 2.88 Å", "S2": "1 Hf at 2.58 Å, 2 Er at 2.69 and 2.71 Å and 2 Na at 2.88 and 2.96 Å"}, "shortest_distances_of_other_pairs_Å": {"Er–Er": 3.81, "Na–Na": 3.83, "Er–Hf": 3.84, "Na–Er": 3.99}, "lowest_mixture_of_other_formulas": [{"formula": "NaErS2", "space_group": "R-3m", "share_of_atoms": 0.727, "formation_energy_eV_per_atom": -2.153, "structure_is_from": "the Materials Project"}, {"formula": "HfS2", "space_group": "P-3m1", "share_of_atoms": 0.273, "formation_energy_eV_per_atom": -1.804, "structure_is_from": "the Materials Project"}], "energy_above_that_mixture_meV_per_atom": 7}, "structure": {"cell": {"a": 6.694, "b": 11.484, "c": 7.034, "beta": 108.49}, "sites": [["Na", "4g", 0, 0.1692, 0], ["Er", "4h", 0, 0.334, 0.5], ["Hf", "2c", 0, 0, 0.5], ["S", "4i", 0.2414, 0, 0.2821], ["S", "8j", 0.2316, 0.1599, 0.7189]], "relaxed_in": "r²SCAN", "before_relaxation": {"source": "a calculated one from the Alexandria database", "space_group": "C2/m", "cell": {"a": 6.716, "b": 11.511, "c": 7.128, "beta": 108.28}, "sites": [["Na", "4g", 0, 0.1692, 0], ["Er", "4h", 0, 0.3338, 0.5], ["Hf", "2c", 0, 0, 0.5], ["S", "4i", 0.2416, 0, 0.2842], ["S", "8j", 0.2307, 0.1596, 0.717]]}}, "notes_on_the_results": {"notes": ["Through its 6 S, Na shares edges with 3 Na, 4 Er and 2 Hf, and corners with 4 Er and 2 Hf. Through its 6 S, Er shares edges with 4 Na, 3 Er and 3 Hf, and corners with 4 Na. Through its 6 S, Hf shares edges with 4 Na and 6 Er, and corners with 4 Na.", "No moments survive from a start with parallel spins.", "The band gap is indirect, from Γ to the zone-boundary point k = (0, 1, 0). The least direct gap lies at a point near k = (0, 0.86, 0). Here k is in the reciprocal axes of the conventional cell.", "In VASP's r²SCAN, the gap with spin–orbit coupling is 2.29 eV, against 2.35 eV without it."]}, "run_times": {"relaxation_and_ground_state": ["The learned potential PET-OMat, first guess at the structure, which DFT may not use (11 atoms): 10 s on 4 vCPUs (AMD EPYC).", "Our DFT code, r²SCAN single point, 2 runs (11 atoms): 15 s (32 k-points, spin-polarised) and 39 s (160 k-points) on 4 vCPUs (Intel Xeon).", "Our DFT code, r²SCAN relaxation (11 atoms, 32 k-points, 5 steps): 24 s on 4 vCPUs (Intel Xeon).", "Our DFT code, r²SCAN single point with band energies (11 atoms, 32 k-points, bands at 83 k-points): 9 s on 16 vCPUs (Intel Xeon).", "Our DFT code, r²SCAN single point with band energies, 2 runs (11 atoms, 32 k-points): 18 s (bands at 34 k-points) and 24 s (bands at 15 k-points) on 4 vCPUs (Intel Xeon)."]}}